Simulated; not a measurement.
{"formula": "K2PaCl6", "space_group": "C2/m", "property": "band gap", "method": {"name": "HSE06, without phonons or spin–orbit coupling", "program": "dft", "known_error": "We have no test on such magnets, and in our tests on four magnetic dioxides of actinides HSE06 missed the measured gap by 0.3 eV on average."}, "notes": ["Spin–orbit coupling, which is left out, splits a partly filled f shell, and may change this gap markedly.", "Coordinates of k are in the reciprocal axes of the conventional cell.", "The remaining notes are on the crystal's structure and ground state.", "Few compounds of Pa have been made, so a missing competing phase is likelier than usual.", "A partly filled 5f shell has several states in r²SCAN, and a calculation can end in one that is up to 0.1 eV per atom above the lowest, with another gap and another ranking of the magnetic orders.", "r²SCAN puts the filled 5f levels of protactinium too high and the empty ones too low, so the real gap may be much wider than r²SCAN's, as it was by 1.5 to 2 eV in our tests of three dioxides.", "r²SCAN+rVV10 can choose the wrong magnetic order, or give one to a crystal that really has none."], "caution": "The crystal's structure or ground state is in some doubt; see the notes after the results.", "structure": {"cell": {"a": 12.499, "b": 7.182, "c": 7.415, "beta": 125.32}, "sites": [["K", "4i", 0.2401, 0, 0.7251], ["Pa", "2a", 0, 0, 0], ["Cl", "4i", 0.2504, 0, 0.1542], ["Cl", "8j", 0.0498, 0.2545, 0.2964]], "relaxed_in": "r²SCAN+rVV10", "starting_structure": "a guess, made by putting other elements into another crystal's structure, and relaxing or resizing it with learned potentials"}, "values": {"band_gap_eV": 3.41, "gap_type": "direct", "valence_top_at": "zone-boundary point k = (0, 0, 0.5)", "conduction_bottom_at": "zone-boundary point k = (0, 0, 0.5)", "least_direct_gap_eV": 3.41, "band_gap_with_spin_orbit_eV": null}, "ground_state": {"method": "r²SCAN+rVV10", "program": "dft", "energy_above_hull_meV_per_atom": 15, "band_gap_eV": 1.32, "band_gap_with_spin_orbit_eV": 1.13, "magnetic_order": "ferromagnetic", "kind_of_order_is_decided_in_this_method": false}, "notes_on_the_results": {"notes": ["Both edges belong to the majority spin.", "The valence bands are as high at the zone-boundary point k = (1, 0, 0), to within 0.01 eV.", "HSE06 with spin–orbit coupling isn't set up here for magnets. The change that the coupling makes in r²SCAN+rVV10 would leave a gap of 3.22 eV, but what it does to this partly filled shell there needn't hold in HSE06.", "The remaining notes are on the crystal's structure and ground state.", "The crystal lies 15 meV per atom above another structure of this formula, one from Alexandria in space group P2_1/c.", "The ground state's moments on protactinium are the spins alone, without the orbital moments that spin–orbit coupling brings. The real moments on protactinium, and their order, may be quite different, or they may vanish.", "The magnetic order is undecided, since the lowest states are too close to rank with confidence. The spins lie 7.2 Å or more apart and hardly couple, so they would be paramagnetic at all but the lowest temperatures."]}, "run_times": {"this_property": ["HSE06 single point with band energies, 2 runs (9 atoms, 3×3×3 k-mesh, bands at 5 k-points, spin-polarised): 1.8 to 2.8 min each on 16 vCPUs (Intel Xeon).", "PBEsol+U single point, 2 runs (9 atoms, 2×2×2 k-mesh, spin-polarised): 6 to 14 s each on 4 vCPUs (Intel Xeon).", "PBEsol+U search for the lowest filling of the orbitals (9 atoms, 2×2×2 k-mesh, spin-polarised, light settings): 8 s on 4 vCPUs (Intel Xeon).", "Together these used 75 vCPU-minutes."]}}